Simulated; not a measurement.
{"formula": "LaCeSi", "space_group": "I4/mmm", "property": "relaxed structure and formation energy", "method": {"name": "r²SCAN", "program": "dft", "known_error": "On alloys and other crystals with few anions or none in our tests, it missed measured formation enthalpies by 0.05 eV per atom and volumes by 1.5% on average. Its competing phases and elements may have used any of our builds. Put on one zero, their energies agreed within 0.13 meV per atom in nine of ten, but about one magnetic run in fifty ended in another state."}, "notes": ["A learned potential took the relaxation's first steps, and DFT finished it. No distortion of lower symmetry was looked for, except any that an order of spins or orbitals brings, so the crystal may be unstable against one.", "The hull is built from a list of measured and predicted phases of these elements, in the same method. Most of those were relaxed by a learned potential and then loosely by DFT, which in a few left the potential's cell as it was.", "The states at the Fermi level are averaged over about 0.1 eV.", "The formation energy is relative to double hcp La, fcc Ce and diamond Si.", "r²SCAN leaves the 4f electron of trivalent Ce at the Fermi level, which can make an insulator a metal. A partly filled 4f shell has several states in r²SCAN, and a calculation can end in one that is up to 0.1 eV per atom above the lowest.", "r²SCAN can give a metal moments that are too large, or that the real one lacks, and can choose the wrong order.", "The moment on Ce is the spin alone, without the orbital moment, which opposes the spin and is usually larger."], "values": {"formation_energy_eV_per_atom": -0.614, "energy_above_hull_meV_per_atom": 6, "cohesive_energy_eV_per_atom": 4.8, "band_gap_eV": 0.0, "states_at_fermi_level_per_eV_per_atom": 1.12, "unenhanced_sommerfeld_coefficient_mJ_per_K2_per_mol_of_atoms": 2.64, "density_g_per_cm3": 6.15, "volume_Å3_per_atom": 27.65, "magnetic_order": "ferromagnetic", "kind_of_order_is_decided_in_this_method": true, "net_moment_μB_per_formula_unit": 1.32, "dimensions_of_bonding": 3, "is_polar": false, "nearest_neighbours_Å": {"Ce–Si": 3.12, "La–Si": 3.24}, "neighbours": {"La": "5 Si (4 at 3.24 and 1 at 3.25 Å), 4 Ce at 3.78 Å and 4 La at 3.92 Å", "Ce": "4 Si at 3.12 Å, 4 Ce at 3.12 Å and 4 La at 3.78 Å", "Si": "4 Ce at 3.12 Å and 5 La (4 at 3.24 and 1 at 3.25 Å)"}, "lowest_mixture_of_other_formulas": [{"formula": "La5Si3", "space_group": "I4/mcm", "share_of_atoms": 0.533, "formation_energy_eV_per_atom": -0.676, "structure_is_from": "the Materials Project"}, {"formula": "Ce5Si3", "space_group": "I4/mcm", "share_of_atoms": 0.356, "formation_energy_eV_per_atom": -0.633, "structure_is_from": "the Materials Project"}, {"formula": "Ce", "share_of_atoms": 0.111}], "energy_above_that_mixture_meV_per_atom": -28}, "structure": {"cell": {"a": 4.412, "c": 17.045}, "sites": [["La", "4e", 0, 0, 0.1803], ["Ce", "4c", 0, 0.5, 0], ["Si", "4e", 0, 0, 0.3707]], "relaxed_in": "r²SCAN", "before_relaxation": {"source": "a calculated one from the Alexandria database", "space_group": "I4/mmm", "cell": {"a": 4.377, "c": 16.927}, "sites": [["La", "4e", 0, 0, 0.1804], ["Ce", "4c", 0, 0.5, 0], ["Si", "4e", 0, 0, 0.3711]]}}, "notes_on_the_results": {"notes": ["The crystal lies 6 meV per atom above another structure of this formula, one built by analogy with a form of LaScSi, in space group Imm2. That structure has a formation energy of −0.620 eV per atom and 27.5 Å³ per atom, and is listed with 6 atoms in its primitive cell. On its own mesh of k-points, that structure's gap is zero in r²SCAN.", "The relaxed crystal is itself among the listed phases, one from Alexandria."]}, "run_times": {"relaxation_and_ground_state": ["The learned potential PET-MAD, first guess at the structure, which DFT may not use (6 atoms): 11 s on 4 vCPUs (Intel Xeon).", "r²SCAN single point, 8 runs (6 atoms): from 12 s (400 k-points, light settings) to 40 s (512 k-points, spin-polarised) on 4 vCPUs (Intel Xeon), summing to 3.0 min.", "r²SCAN single point, 10 runs (spin-polarised): from 5 s (12 atoms, 196 k-points, light settings) to 72 s (12 atoms, 256 k-points) on 16 vCPUs, summing to 5.2 min.", "r²SCAN relaxation, 3 runs (spin-polarised): from 6 s (6 atoms, 243 k-points, 6 steps) to 41 s (12 atoms, 120 k-points, 7 steps) on 16 vCPUs, summing to 69 s.", "r²SCAN single point (6 atoms, 400 k-points, spin-polarised, light settings): 3.4 min on 4 vCPUs (Intel Xeon).", "r²SCAN single point with band energies (6 atoms, 512 k-points, bands at 157 k-points, spin-polarised): 10 s on 16 vCPUs (AMD EPYC).", "Together these used 2.2 vCPU-hours."]}}